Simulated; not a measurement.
{"formula": "Hf2FeGa", "space_group": "P4/mmm", "property": "magnetic ground state among collinear orders", "method": {"name": "r²SCAN", "program": "dft", "known_error": "On metals of V to Ni other than oxides and halides in our tests, it told rightly whether a magnet has a net moment or is an antiferromagnet in 82 of 96, made strong magnets' net moments 14% too large on average, and gave moments to 13 of 22 that have no magnetic order. Its competing phases and elements may have used any of our builds. Put on one zero, their energies agreed within 0.13 meV per atom in nine of ten, but about one magnetic run in fifty ended in another state."}, "notes": ["The moments are spins alone, and a site's is that within a sphere whose radius is about 0.4 of its atom's shortest bond.", "The values with spin–orbit coupling rest on a further run, with no atom moved and the spins started along c. All the others leave it out.", "r²SCAN puts the magnetic metals Cr, Fe and Co too low in energy beside many of their compounds, so one that has been made can seem unstable, most of all where that element is among its competing phases.", "Plain r²SCAN's moments in the antiferromagnetic metals that we tested were about right where the measured ones are large, but 1 to 2 μB too high where those are about 2 μB or less. Plain r²SCAN also gives moments, small or large, to many metals that have no magnetic order."], "caution": "Some of these results are doubtful; see the notes after them.", "structure": {"cell": {"a": 3.258, "c": 6.442}, "sites": [["Hf", "2g", 0, 0, 0.2339], ["Fe", "1c", 0.5, 0.5, 0], ["Ga", "1d", 0.5, 0.5, 0.5]], "relaxed_in": "r²SCAN", "starting_structure": "a calculated one from the Alexandria database"}, "values": {"magnetic_order": "antiferromagnetic", "kind_of_order_is_decided_in_this_method": true, "net_moment_μB_per_formula_unit": 0.0, "site_moments_μB": {"Hf": [0.22, -0.22], "Fe": [1.83, -1.83]}, "with_spin_orbit": {"sizes_of_spin_moments_μB": {"Hf": 0.21, "Fe": 1.84}}, "without_it_on_the_same_k_points": {"sizes_of_spin_moments_μB": {"Hf": 0.21, "Fe": 1.84}}, "list_of_orders": [{"order": "the ground state's order (spins opposed in none of the Fe–Fe pairs at 3.25 Å and 1/3 at 6.49 Å)", "energy_meV_per_magnetic_atom": -20}, {"order": "spins opposed in none of the Fe–Fe pairs at 3.25 Å and 1/6 at 6.49 Å", "energy_meV_per_magnetic_atom": -9.3}, {"order": "parallel spins", "energy_meV_per_magnetic_atom": 0}, {"order": "spins opposed in half of the Fe–Fe pairs at 3.25 Å and 1/3 at 6.49 Å", "energy_meV_per_magnetic_atom": 72}, {"order": "spins opposed in all of the Fe–Fe pairs at 3.25 Å and 1/3 at 6.49 Å", "energy_meV_per_magnetic_atom": 119}]}, "ground_state": {"method": "r²SCAN", "program": "dft", "energy_above_hull_meV_per_atom": 101}, "notes_on_the_results": {"notes": ["By their coarse meshes of k-points, the list's energies can be several meV off.", "Spins are parallel out to 4.61 Å, and opposed in all of the Fe–Fe pairs at 6.44 Å and in none at 6.52 Å. The spins form alternating (001) layers, 6.4 Å apart.", "This is the lowest state found from 12 collinear starts. The list's distances and energies, per Fe, are from rougher runs with fewer k-points, on the structure relaxed from parallel spins. With the two compared states relaxed and with the full k-points, this state lies 17.1 meV per Fe below parallel spins. The list leaves out further states, from +74 up."]}}